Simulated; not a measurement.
{"formula": "Tc2Br3F3", "space_group": "P2/c", "property": "magnetic ground state among collinear orders", "method": {"name": "r²SCAN+rVV10", "program": "dft", "known_error": "On insulators without a U in our tests, it told rightly whether a magnet has a net moment or is an antiferromagnet in 124 of 135, missed measured ordered moments by 0.4 μB on average, and gave an order to 9 of 22 that really have none. Its competing phases and elements may have used any of our builds. Put on one zero, their energies agreed within 0.13 meV per atom in nine of ten, but about one magnetic run in fifty ended in another state."}, "notes": ["The moments are spins alone, and a site's is that within a sphere whose radius is about 0.4 of its atom's shortest bond. That holds only a third to three quarters of a 4d or 5d ion's spin.", "A label such as Br2 counts that element's sites, in the structure's order.", "Without a U, the gap in r²SCAN+rVV10 of a compound with moments on an open d shell can be several times too narrow."], "caution": "Some of these results are doubtful; see the notes after them.", "values": {"magnetic_order": "antiferromagnetic", "kind_of_order_is_decided_in_this_method": true, "net_moment_μB_per_formula_unit": 0.0, "site_moments_μB": {"Tc": [0.8, -0.8], "Br2": [0.09, -0.09], "F2": [0.08, -0.08]}, "list_of_orders": [{"order": "the ground state's order (spins opposed in all of the Tc–Tc pairs at 2.15 Å, all at 3.50 Å, none at 3.75 Å and none at 7.39 Å)", "energy_meV_per_magnetic_atom": -92}, {"order": "spins opposed in all of the Tc–Tc pairs at 2.15 Å, all at 3.50 Å, none at 3.75 Å and all at 7.39 Å", "energy_meV_per_magnetic_atom": -91}, {"order": "spins opposed in all of the Tc–Tc pairs at 2.15 Å, all at 3.50 Å, all at 3.75 Å and none at 7.39 Å", "energy_meV_per_magnetic_atom": -91}, {"order": "spins opposed in all of the Tc–Tc pairs at 2.15 Å, none at 3.50 Å, all at 3.75 Å and none at 7.39 Å", "energy_meV_per_magnetic_atom": -91}, {"order": "parallel spins (0.5 μB on Tc)", "energy_meV_per_magnetic_atom": 0}]}, "structure": {"cell": {"a": 4.548, "b": 7.898, "c": 10.865, "beta": 112.04}, "sites": [["Tc", "4g", 0.4145, 0.0873, 0.3301], ["Br", "2e", 0, 0.8507, 0.25], ["Br", "4g", 0.3298, 0.3426, 0.0637], ["F", "2e", 0, 0.2202, 0.25], ["F", "4g", 0.2984, 0.063, 0.5443]], "relaxed_in": "r²SCAN+rVV10", "starting_structure": "a calculated one from the Alexandria database"}, "ground_state": {"method": "r²SCAN+rVV10", "program": "dft", "energy_above_hull_meV_per_atom": 64}, "notes_on_the_results": {"notes": ["By their coarse meshes of k-points, the list's energies can be several meV off.", "The crystal's relaxation began in space group P-1 with 16 atoms in the primitive cell, and ended within 0.03 Å of the higher symmetry of space group P2/c.", "Started from a learned potential's guess instead, DFT relaxes the crystal into another form, with space group P-1 and 21.83 Å³ per atom, which is 8 meV per atom lower, and which the energy above the hull doesn't count. That form is antiferromagnetic, with moments of up to 0.82 μB within atomic spheres.", "Spins are opposed in all of the Tc–Tc pairs at 2.16 Å. The spins form (001) layers 1.6 to 3.4 Å apart, two up and two down.", "This is the lowest state found from 25 collinear starts. The list's distances and energies, per Tc, are from rougher runs with fewer k-points, on the structure relaxed from parallel spins. With the two compared states relaxed and with the full k-points, this state lies 92 meV per Tc below parallel spins. The list leaves out further states, from −91 up."]}}